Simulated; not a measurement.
{"formula": "Ca2ThSi8O20", "space_group": "I422", "property": "dielectric response", "method": {"name": "r²SCAN perturbation theory, at 0 K", "program": "dft", "known_error": "In our tests against measurements, in r²SCAN, electronic permittivities of main-group and closed-shell compounds were typically 4% too high (65 crystals), and static ones under 20 were 4% off (85, mostly measured at room temperature)."}, "notes": ["The indices and the reflectance, at normal incidence, hold well below the gap and above the vibrations, and the polarisability is by Clausius and Mossotti's relation. A single permittivity is a mean over directions, and the single index and the reflectance follow from the mean electronic permittivity. The principal indices are listed lowest first, and the birefringence is their spread.", "Tensors have x along a and y in the plane of a and b, and a Born tensor is that of the atom at its site's listed position, with a row for each direction of the field. An element's sites are numbered in the structure's order.", "The listed frequencies are harmonic, at Γ and transverse, with each degenerate set given once. Stability away from Γ wasn't calculated.", "The static permittivity is for a cell that keeps its shape, so it leaves out any part from a piezoelectric strain.", "The values leave out spin–orbit coupling.", "The remaining notes are on the crystal's structure and ground state.", "The gap in r²SCAN is typically 20 to 30% too narrow, by our tests."], "values": {"static_permittivity": 6.77, "electronic_permittivity": 2.63, "ionic_permittivity": 4.15, "refractive_index": 1.62, "principal_refractive_indices": [1.611, 1.625, 1.625], "birefringence": 0.013, "reflectance_below_the_gap": 0.056, "electronic_polarisability_Å3_per_formula_unit": 35.3, "static_permittivity_tensor": [[7.11, 0, 0], [0, 7.11, 0], [0, 0, 6.1]], "electronic_permittivity_tensor": [[2.64, 0, 0], [0, 2.64, 0], [0, 0, 2.6]], "born_charges_e": [{"site": "Ca", "mean": 2.33, "tensor": [[2.06, 0, 0], [0, 2.7, 0], [0, 0, 2.24]]}, {"site": "Th", "mean": 5.5, "tensor": [[6.01, 0, 0], [0, 6.01, 0], [0, 0, 4.49]]}, {"site": "Si", "mean": 3.42, "tensor": [[3.29, 0.08, 0.07], [-0.05, 3.4, -0.03], [0, -0.14, 3.57]]}, {"site": "O1", "mean": -1.84, "tensor": [[-1.16, 0.1, 0.41], [0.1, -1.16, -0.41], [0.39, -0.39, -3.21]]}, {"site": "O2", "mean": -1.84, "tensor": [[-2.95, 0.38, 0], [0.32, -1.33, -0.19], [0.05, -0.2, -1.24]]}, {"site": "O3", "mean": -1.93, "tensor": [[-1.74, -0.39, 0.62], [-0.38, -2.2, 0.47], [0.65, 0.52, -1.84]]}], "infrared_active_frequencies_cm-1": [57, 71, 115, 117, 153, 157, 187, 193, 238, 279, 280, 303, 312, 319, 346, 371, 382, 418, 428, 445, 452, 488, 526, 572, 577, 655, 748, 991, 994, 1013, 1031, 1048, 1097, 1181, 1204], "permittivity_that_each_adds": [0.02, 0.16, 0.05, 0.01, 0.32, 0.64, 0.3, 0.47, 0.08, 0.11, 0.03, 0.0, 0.11, 0.01, 0.05, 0.01, 0.01, 0.0, 0.29, 0.0, 0.51, 0.01, 0.14, 0.02, 0.07, 0.09, 0.01, 0.07, 0.11, 0.13, 0.05, 0.17, 0.0, 0.0, 0.1], "other_optical_frequencies_cm-1": [75, 90, 105, 136, 165, 181, 182, 266, 274, 310, 348, 362, 366, 367, 392, 401, 411, 426, 430, 461, 554, 657, 758, 759, 792, 988, 995, 1010, 1052, 1103, 1117, 1156], "highest_polar_longitudinal_frequency_cm-1": 1297}, "measured": ["Measured: refractive index 1.58 (ekanite, single crystal, at 589 nm, in the basal plane).", "Measured: refractive index 1.568 (ekanite, single crystal, at 589 nm, along c, natural crystalline, non-metamict).", "Measured: refractive index 1.58 (ekanite, single crystal, at 589 nm, in the basal plane, natural crystalline, non-metamict)."], "structure": {"cell": {"a": 7.478, "c": 15.041}, "sites": [["Ca", "4c", 0, 0.5, 0], ["Th", "2a", 0, 0, 0], ["Si", "16k", 0.1674, 0.2479, 0.6474], ["O", "8j", 0.2037, 0.7037, 0.25], ["O", "16k", 0.0485, 0.2463, 0.3733], ["O", "16k", 0.106, 0.2569, 0.9193]], "relaxed_in": "r²SCAN", "starting_structure": "a measured one from the Crystallography Open Database"}, "ground_state": {"method": "r²SCAN", "program": "dft", "energy_above_hull_meV_per_atom": 0, "magnetic_order": "none"}, "notes_on_the_results": {"notes": ["Of the 4.15 that the ions add to the mean permittivity, 0.64 comes from the vibration at 157 cm⁻¹ (kinetic energy 54% O, 24% Si and 17% Th), 0.51 from that at 452 cm⁻¹ (66% O and 32% Si) and 0.47 from that at 193 cm⁻¹ (51% O, 23% Si and 20% Th). The lowest vibration that adds 0.1 or more is at 71 cm⁻¹ (87% O), and adds 0.16. The polar vibrations' mean frequency, weighted by what each adds and taken over inverse squares, is 195 cm⁻¹. That leaves out those under 71 cm⁻¹, which together add only 0.02.", "The lowest optical vibration's kinetic energy is 80% O and 12% Th, and the highest one's 81% O and 19% Si."]}, "run_times": {"this_property": ["r²SCAN DFPT Γ-point phonons, permittivity and Born charges with their ground state (31 atoms, 3×3×3 k-mesh, further k-points of its own for the field's response): 73 s on 16 vCPUs (AMD EPYC)."]}}